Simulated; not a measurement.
{"formula": "V2WSi6", "space_group": "C222", "property": "electric field gradients and quadrupole couplings", "method": {"name": "r²SCAN", "program": "dft", "known_error": "In our tests on 74 crystals, none a known magnet or with a U, 83 quadrupole couplings lay typically 10% from the measured ones, but small ones can be far off, and in four salts with nearly degenerate d orbitals Fe's Mössbauer splittings were mostly 1.6 to 3 times too large."}, "notes": ["The gradients are for atoms at rest. Vzz is the tensor's principal value of largest size. A coupling is the size of eQVzz/h, for the isotope's tabulated quadrupole moment Q (Stone, IAEA, INDC(NDS)-0833, 2021). A site's number counts its element's sites in the structure's order.", "Spin–orbit coupling is left out, which can move the gradients at and beside W. In our tests it moved some heavy elements' by next to nothing, and Bi's in Bi₂Se₃ by over half.", "We haven't compared a gradient at W with measurement, so the known error doesn't cover it.", "The gradients are those of the magnetic state, whose order, uneven filling of the orbitals or slight distortion can give a site a gradient or an asymmetry that the structure's symmetry forbids. Where it makes a site's atoms differ, the largest is given. An NQR line leaves out the hyperfine field of that order, which would split it."], "caution": "Some of these results are doubtful; see the notes after them.", "values": {"sites": {"V": {"Vzz_1e21_V_per_m2": -2.66, "asymmetry": 0.23, "Vzz_axis": "at 63° to its shortest bond (to Si)", "isotope": "51V", "quadrupole_coupling_size_MHz": 3.34, "highest_NQR_line_MHz": 0.713}, "W": {"Vzz_1e21_V_per_m2": -8.89, "asymmetry": 0.04}, "Si1": {"Vzz_1e21_V_per_m2": -1.92, "asymmetry": 0.71}, "Si2": {"Vzz_1e21_V_per_m2": -1.91, "asymmetry": 0.42}}}, "structure": {"cell": {"a": 4.579, "b": 7.903, "c": 6.371}, "sites": [["V", "4k", 0.25, 0.25, 0.6677], ["W", "2a", 0, 0, 0], ["Si", "4g", 0, 0.3362, 0], ["Si", "8l", 0.239, 0.4173, 0.3381]], "relaxed_in": "r²SCAN", "starting_structure": "a calculated one, made by putting other elements into a structure from the Materials Project or the Crystallography Open Database and relaxing it with the learned potential PET-OMat"}, "ground_state": {"method": "r²SCAN", "program": "dft", "energy_above_hull_meV_per_atom": 11, "magnetic_order": "antiferromagnetic", "kind_of_order_is_decided_in_this_method": false}, "notes_on_the_results": {"notes": ["By Löwdin's projections, V's d orbitals hold 4.26 electrons, and dxy + dx²−y² − (dxz + dyz)/2 − dz² is −0.14, with z along the axis of Vzz. These counts move charge from anions to cations, so they compare only between sites with like neighbours, and to about 0.03 electron. A positive imbalance makes Vzz more positive, but uneven p orbitals, which aren't counted, often outweigh it.", "At W, Si1 and Si2, a coarser mesh of k-points may change the gradient by up to a quarter, or by 0.04 × 10²¹ V/m² where it is small.", "The remaining notes are on the crystal's structure and ground state.", "The magnetic order is undecided, since the lowest states are too close to rank with confidence. Only some starts reach its moments, and DFT often gives such a metal moments that the real one lacks, so this one's may not be real."]}, "run_times": {"this_property": ["r²SCAN single point with electric field gradients, 2 runs (18 atoms, spin-polarised): 41 s (400 k-points) and 76 s (840 k-points) on 16 vCPUs (AMD EPYC).", "r²SCAN single point (18 atoms, 384 k-points, spin-polarised): 57 s on 16 vCPUs (AMD EPYC).", "Together these used 46 vCPU-minutes."]}}